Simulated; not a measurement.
{"formula": "CaPbMgO4", "space_group": "Imma", "property": "band gap", "method": {"name": "HSE06, without phonons or spin–orbit coupling, but for the values that name the coupling", "program": "dft", "known_error": "In our tests on 150 semiconductors to which it gave 1 to 4 eV, HSE06 missed the measured gap by 0.3 eV on average, and was up to about 1 eV too narrow in ionic ones."}, "notes": ["The change that spin–orbit coupling makes to the gap is from HSE06 made self-consistent with it."], "values": {"band_gap_eV": 2.6, "gap_type": "direct", "valence_top_at": "Γ", "conduction_bottom_at": "Γ", "least_direct_gap_eV": 2.6, "band_gap_with_spin_orbit_eV": 2.6, "least_direct_gap_with_spin_orbit_eV": 2.6}, "structure": {"cell": {"a": 6.483, "b": 6.674, "c": 8.992}, "sites": [["Ca", "4e", 0, 0.25, 0.6352], ["Pb", "4a", 0, 0, 0], ["Mg", "4c", 0.25, 0.25, 0.25], ["O", "8h", 0, 0.0354, 0.2351], ["O", "8i", 0.2264, 0.25, 0.0123]], "relaxed_in": "r²SCAN", "starting_structure": "a calculated one from the Alexandria database"}, "ground_state": {"method": "r²SCAN", "program": "dft", "energy_above_hull_meV_per_atom": 65, "band_gap_eV": 1.8, "band_gap_with_spin_orbit_eV": 1.8, "magnetic_order": "none"}, "run_times": {"this_property": ["HSE06 single point with band energies (14 atoms, 48 k-points, bands at 3 k-points): 23 s on 16 vCPUs (Intel Xeon).", "HSE06 single point (14 atoms, 3×3×3 k-mesh): 7 s on 16 vCPUs (Intel Xeon).", "HSE06+SOC single point (14 atoms, 3×3×3 k-mesh): 73 s on 16 vCPUs (Intel Xeon).", "Together these used 27 vCPU-minutes."]}}